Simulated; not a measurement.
{"formula": "Sr3BiO3Cl3", "space_group": "Pnma", "property": "lattice thermal conductivity", "of": {"temperature_K": 300}, "method": {"name": "the phonons' Boltzmann equation with three-phonon, four-phonon and isotope scattering, and wave-like tunnelling between branches, on forces from r²SCAN", "program": "The DFT code, phono3py 4.13 and FourPhonon 1.3, with our own scripts for the force constants", "known_error": "In our test of r²SCAN near 300 K on 44 crystals that are bonded in three dimensions, it lay typically 13% above single crystals' measured values and 50% above polycrystals', and one in ten was off by a factor of 2."}, "notes": ["The crystal is taken as perfectly ordered, and any mixing of its elements on one kind of site, as in a solid solution, would usually lower the conductivity, and greatly if their masses differ widely.", "The conductivity is a mean over directions, for the perfect lattice as it is at 0 K, whether or not that survives to this temperature.", "The force constants were fitted to the forces in 36 randomly displaced supercells, with Born charges found by perturbation theory with r²SCAN.", "The strongest bonds set the cubic forces' share, which says little of a loosely held atom.", "The carriers' medians are weighted by the heat that each mode carries, and that of the free path needn't be the product of the other two. These medians follow whichever modes still carry the heat, so more scattering can raise them.", "Branches are counted from the lowest at each wavevector.", "The phonons' mesh has 175 wavevectors, and a listed mode's share of the heat is that of all its equivalent wavevectors together. The modes nearest Γ also stand for the longer waves that the mesh misses, so their shares, and those of the lowest frequencies, depend on the mesh.", "Tunnelling between branches is in the conductivity, and is left out of the shares of the heat and of the medians.", "An element's sites are numbered in the order in which the structure lists them.", "Wavevectors q are in the reciprocal axes of the conventional cell.", "The vibrations are calculated without spin–orbit coupling, which can shift them with such heavy atoms.", "The remaining notes are on the crystal's structure and ground state.", "With spin–orbit coupling a gap in r²SCAN is usually too narrow, so it needn't be nearer the real one than the gap without."], "caution": "The crystal's structure or ground state is in some doubt; see the notes after the results.", "values": {"conductivity_W_per_m_K": 1.1, "conductivity_by_axis_W_per_m_K": {"a": 1.2, "b": 1.3, "c": 0.65}, "isotopically_pure_conductivity_W_per_m_K": 1.1, "conductivity_in_100_nm_grains_W_per_m_K": 0.9, "conductivity_by_axis_within_one_100_nm_grain_W_per_m_K": {"a": 1.1, "b": 1.1, "c": 0.57}, "frequency_below_which_heat_is_carried_in_100_nm_grains_cm-1": {"50%": 37, "90%": 164}, "percent_of_heat_by_the_lowest_three_branches_in_100_nm_grains": 47, "lattice_thermal_diffusivity_mm2_per_s": 0.64, "isochoric_heat_capacity_MJ_per_m3_K": 1.66, "heat_carriers": {"median_free_path_nm": 14, "median_speed_km_per_s": 1.7, "median_lifetime_ps": 8.2, "percent_of_heat_capacity_that_carries_half_the_heat": 0.9}, "frequency_below_which_heat_is_carried_cm-1": {"50%": 32, "90%": 138}, "percent_of_heat_by_frequency_cm-1": {"0 to 25": 24, "25 to 50": 50, "50 to 75": 9, "75 to 100": 3, "100 to 125": 3, "125 to 150": 2, "150 to 175": 2, "175 to 200": 1, "200 to 225": 1, "225 to 250": 0, "over 250": 5}, "percent_of_heat_by_branch": {"1": 14, "2": 18, "3": 22, "4": 11, "5": 5, "6": 4, "7 to 120": 26}, "modes_that_carry_the_most_heat": [{"branch": 3, "at": "q = (1/7, 0, 0)", "equivalent_wavevectors": 2, "frequency_cm-1": 30, "speed_km_per_s": 3.9, "lifetime_ps": 21, "percent_of_heat": 4.6}, {"branch": 4, "at": "q = (1/7, 0, 1/5)", "equivalent_wavevectors": 4, "frequency_cm-1": 32, "speed_km_per_s": 3.6, "lifetime_ps": 14, "percent_of_heat": 4.0}, {"branch": 3, "at": "q = (0, 1/5, 0)", "equivalent_wavevectors": 2, "frequency_cm-1": 25, "speed_km_per_s": 4.0, "lifetime_ps": 22, "percent_of_heat": 3.8}, {"branch": 3, "at": "q = (1/7, 1/5, 0)", "equivalent_wavevectors": 4, "frequency_cm-1": 35, "speed_km_per_s": 3.2, "lifetime_ps": 13, "percent_of_heat": 2.9}, {"branch": 3, "at": "q = (0, 1/5, 1/5)", "equivalent_wavevectors": 4, "frequency_cm-1": 28, "speed_km_per_s": 3.4, "lifetime_ps": 13, "percent_of_heat": 2.9}, {"branch": 2, "at": "q = (1/7, 1/5, 1/5)", "equivalent_wavevectors": 8, "frequency_cm-1": 24, "speed_km_per_s": 2.2, "lifetime_ps": 14, "percent_of_heat": 2.5}, {"branch": 3, "at": "q = (0, 0, 1/5)", "equivalent_wavevectors": 2, "frequency_cm-1": 15, "speed_km_per_s": 2.6, "lifetime_ps": 33, "percent_of_heat": 2.4}, {"branch": 2, "at": "q = (0, 1/5, 0)", "equivalent_wavevectors": 2, "frequency_cm-1": 11, "speed_km_per_s": 1.8, "lifetime_ps": 59, "percent_of_heat": 2.1}], "heat_capacity_weighted_anharmonic_linewidth_percent_of_frequency": 3.4, "cubic_forces_at_classical_thermal_displacements_percent_of_harmonic": 18, "four_phonon_percent_of_heat_carrying_phonons_scattering": 10, "tunnelling_percent_of_conductivity": 23}, "structure": {"cell": {"a": 6.696, "b": 11.484, "c": 11.662}, "sites": [["Sr", "4c", 0.1533, 0.25, 0.0306], ["Sr", "8d", 0.1685, 0.0704, 0.3907], ["Bi", "4c", 0.0979, 0.25, 0.6302], ["O", "4c", 0.2927, 0.25, 0.4925], ["O", "8d", 0.0773, 0.624, 0.4501], ["Cl", "4c", 0.4154, 0.25, 0.2301], ["Cl", "8d", 0.0994, 0.5061, 0.1431]], "relaxed_in": "r²SCAN", "starting_structure": "a calculated one from the Materials Project"}, "ground_state": {"method": "r²SCAN", "program": "dft", "energy_above_hull_meV_per_atom": 0, "magnetic_order": "none"}, "notes_on_the_results": {"notes": ["The conductivity would be 10% higher without four-phonon scattering, and unchanged in the relaxation-time approximation.", "Our own correction for the longest sound waves, which phono3py's mesh samples poorly, gives 11% of the conductivity.", "The grains' walls are taken to scatter every phonon. The conductivity in grains includes 0.25 W/(m K) of tunnelling, which was calculated again with the walls' scattering added to the modes' widths. The values by axis within one grain include tunnelling.", "Tunnelling isn't calculated again for the mean values without four-phonon scattering and with one isotope of each element, but is held at 0.25 W/(m K).", "By the fitted force constants, the lowest optical mode at Γ is 29 cm⁻¹, moving the atoms mostly along b, with 50% of its kinetic energy on Bi and 34% on Sr (23% on Sr2 and 11% on Sr1); and the lowest mode of the waves that double the cell, at q = (0, 0, 1/2), is 21 cm⁻¹, moving the atoms mostly along b, with 41% of its kinetic energy on Sr (27% on Sr2 and 15% on Sr1), 39% on Bi and 13% on Cl. Under 40 cm⁻¹ the fit can be off by tens of cm⁻¹, and can hide a weak instability. A mode can be low because its atoms are heavy, so these shares needn't show which atom is held most loosely.", "A separate calculation of its harmonic spectrum, by frozen waves, found no imaginary mode at its own wavevectors.", "The remaining notes are on the crystal's structure and ground state.", "The ground state's band edges weren't searched for again with spin–orbit coupling, so its gap with that may be too wide.", "Without spin–orbit coupling, a wide gap in r²SCAN of an oxide of Bi is typically within about 10% of the measured edge of absorption."]}, "run_times": {"this_property": ["Drawing of randomly displaced supercells: 2 s on 4 vCPUs (AMD EPYC).", "r²SCAN single point, 40 runs: from 8 s (120 atoms, 1 k-point) to 1.8 min (200 atoms, 2 k-points) on 16 vCPUs, summing to 18 min.", "r²SCAN DFPT permittivity and Born charges with their ground state (40 atoms, 12 k-points, further k-points of its own for the field's response): 45 s on 16 vCPUs (AMD EPYC).", "phono3py and FourPhonon, phonon Boltzmann transport with three-phonon scattering and randomly sampled four-phonon processes, after a fit of force constants to given forces (40 atoms, 175 three-phonon q-points): 8.1 min on 16 vCPUs (AMD EPYC).", "Together these used 7.2 vCPU-hours."]}}